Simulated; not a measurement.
{"formula": "Zr2Ni6Cu", "space_group": "C2/m", "property": "plasma frequency and Fermi velocity", "method": {"name": "r²SCAN", "program": "The DFT code and BoltzTraP2 26.3.1", "known_error": "In our tests on 28 metals, its plasma frequencies missed the measured ones by 13% in the median and were mostly too high, most of all in the magnets Fe and FeSn, at 1.7 and 2.6 times the measured."}, "notes": ["BoltzTraP2 interpolated the bands from 1370 irreducible k-points. The sums over the Fermi surface are at 300 K, without spin–orbit coupling. The plasma frequency is Drude's, unscreened. All electrons are taken to have one mean free path λ, which isn't calculated. Correlations that make electrons heavier are left out."], "structure": {"cell": {"a": 4.686, "b": 8.147, "c": 6.268, "beta": 105.99}, "sites": [["Zr", "4i", 0.391, 0, 0.7243], ["Ni", "4e", 0.25, 0.25, 0], ["Ni", "8j", 0.1253, 0.1676, 0.3441], ["Cu", "2a", 0, 0, 0]], "relaxed_in": "r²SCAN", "starting_structure": "a calculated one, made by putting other elements into a structure from the Materials Project or the Crystallography Open Database and relaxing it with the learned potential PET-OMat"}, "values": {"plasma_frequency_eV": 3.14, "rms_fermi_velocity_1e5_m_per_s": 2.64, "resistivity_times_mean_free_path_1e-16_ohm_m2": 14.3, "lowest_plasma_frequency_eV": 2.87, "highest_plasma_frequency_eV": 3.55, "resistivity_times_mean_free_path_along_best_axis_1e-16_ohm_m2": 11.5, "resistivity_times_mean_free_path_along_worst_axis_1e-16_ohm_m2": 16.7}, "ground_state": {"method": "r²SCAN", "program": "dft", "energy_above_hull_meV_per_atom": 29, "magnetic_order": "none"}, "notes_on_the_results": {"notes": ["The plasma frequency is 3.55 eV at 13° from the normal to the ab plane, 2.96 along b and 2.87 at 13° from a, with a root mean square of 3.14. On their own k-mesh, these sums have 0.69 states per eV and atom at the Fermi level.", "The resistivity times λ is 11.5 × 10⁻¹⁶ Ω m² at 17° from the normal to the ab plane, 15.9 along b and 16.7 at 17° from a, with a harmonic mean of 14.3."]}, "run_times": {"this_property": ["r²SCAN single point with band energies, 6 runs (9 atoms, 432 k-points): from 13 s (bands at 196 k-points) to 26 s (bands at 685 k-points) on 16 vCPUs (AMD EPYC), summing to 1.9 min.", "BoltzTraP2, band interpolation and Boltzmann transport, 3 runs (9 atoms, 8 bands): from 4 s (196 irreducible k-points) to 14 s (1,370 irreducible k-points) on 4 vCPUs (AMD EPYC), summing to 23 s.", "Together these used 31 vCPU-minutes."]}}